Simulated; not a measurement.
{"formula": "RbLiTlF5", "space_group": "C2/c", "property": "band gap", "method": {"name": "HSE06, without phonons or spin–orbit coupling, but for the values that name the coupling", "program": "dft"}, "notes": ["The change that spin–orbit coupling makes to the gap is from HSE06 made self-consistent with it."], "values": {"band_gap_eV": 5.2, "gap_type": "direct", "valence_top_at": "Γ", "conduction_bottom_at": "Γ", "least_direct_gap_eV": 5.2, "band_gap_with_spin_orbit_eV": 5.18, "least_direct_gap_with_spin_orbit_eV": 5.18}, "structure": {"cell": {"a": 7.385, "b": 10.025, "c": 8.223, "beta": 114}, "sites": [["Rb", "4e", 0, 0.3409, 0.25], ["Li", "4e", 0, 0.6927, 0.25], ["Tl", "4a", 0, 0, 0], ["F", "4e", 0, 0.0731, 0.25], ["F", "8f", 0.0902, 0.1978, 0.6093], ["F", "8f", 0.199, 0.4276, 0.9029]], "relaxed_in": "r²SCAN", "starting_structure": "a calculated one from the Alexandria database"}, "ground_state": {"method": "r²SCAN", "program": "dft", "energy_above_hull_meV_per_atom": 36, "band_gap_eV": 3.95, "band_gap_with_spin_orbit_eV": 3.93, "magnetic_order": "none"}, "notes_on_the_results": {"on_the_method": {"known_error": "In our tests on ten ionic halides to which it gave 4 to 6 eV, HSE06 was 1.1 to 2.6 eV narrower than the measured band gap."}}, "run_times": {"this_property": ["HSE06 single point with band energies (16 atoms, 3×3×3 k-mesh, bands at 6 k-points): 19 s on 16 vCPUs (Intel Xeon).", "HSE06 single point (16 atoms, 18 k-points): 6 s on 16 vCPUs (AMD EPYC).", "HSE06+SOC single point (16 atoms, 18 k-points): 42 s on 16 vCPUs (Intel Xeon).", "Together these used 18 vCPU-minutes."]}}